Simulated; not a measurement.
{"formula": "Hf4InAsN2", "space_group": "P-6m2", "property": "electric field gradients and quadrupole couplings", "method": {"name": "r²SCAN", "program": "dft", "known_error": "In our tests on 74 crystals, 83 quadrupole couplings of various elements lay typically 10% from the measured ones, and within 25% four times in five, though small ones can be far off."}, "notes": ["The gradients are for atoms at rest. Vzz is the tensor's principal value of largest size. A coupling is the size of eQVzz/h, for the isotope's tabulated quadrupole moment Q (Stone, IAEA, INDC(NDS)-0833, 2021). A site's number counts its element's sites in the structure's order.", "Spin–orbit coupling is left out, which can move the gradients at and beside Hf and In. In our tests it moved some heavy elements' by next to nothing, and Bi's in Bi₂Se₃ by over half."], "caution": "Some of these results are doubtful; see the notes after them.", "values": {"sites": {"Hf1": {"Vzz_1e21_V_per_m2": -1.18, "asymmetry": 0.0, "isotope": "177Hf", "quadrupole_coupling_size_MHz": 96.1, "highest_NQR_line_MHz": 20.6}, "Hf2": {"Vzz_1e21_V_per_m2": 8.43, "asymmetry": 0.0, "isotope": "177Hf", "quadrupole_coupling_size_MHz": 687, "highest_NQR_line_MHz": 147}, "In": {"Vzz_1e21_V_per_m2": -23.5, "asymmetry": 0.0, "isotope": "115In", "quadrupole_coupling_size_MHz": 439, "highest_NQR_line_MHz": 73.2}, "As": {"Vzz_1e21_V_per_m2": 2.36, "asymmetry": 0.0, "Vzz_axis": "along c", "isotope": "75As", "quadrupole_coupling_size_MHz": 17.8, "highest_NQR_line_MHz": 8.88}, "N": {"Vzz_1e21_V_per_m2": -0.36, "asymmetry": 0.0, "isotope": "14N", "quadrupole_coupling_size_MHz": 0.177, "highest_NQR_line_MHz": 0.133}}}, "structure": {"cell": {"a": 3.323, "c": 13.413}, "sites": [["Hf", "2g", 0, 0, 0.361], ["Hf", "2h", "1/3", "2/3", 0.18], ["In", "1a", 0, 0, 0], ["As", "1d", "1/3", "2/3", 0.5], ["N", "2i", "2/3", "1/3", 0.2687]], "relaxed_in": "r²SCAN", "starting_structure": "a calculated one from the Open Quantum Materials Database"}, "ground_state": {"method": "r²SCAN", "program": "dft", "energy_above_hull_meV_per_atom": 79, "magnetic_order": "none"}, "notes_on_the_results": {"notes": ["By Löwdin's projections, As's p orbital along the axis of Vzz holds 1.30 electrons, and the two across it 1.26 each on average. These counts move charge from anions to cations, so they compare only between sites with like neighbours, and to about 0.03 electron. In our tests an imbalance of under 0.2 electron followed the gradient poorly.", "At Hf1, Hf2, In and N, a coarser mesh of k-points may change the gradient by up to a quarter, or by 0.04 × 10²¹ V/m² where it is small."]}, "run_times": {"this_property": ["r²SCAN single point with electric field gradients (8 atoms, 3,750 k-points): 27 s on 16 vCPUs (AMD EPYC).", "r²SCAN single point with electric field gradients (8 atoms, 1,805 k-points): 53 s on 4 vCPUs (AMD EPYC).", "r²SCAN single point (8 atoms, 900 k-points): 45 s on 4 vCPUs (AMD EPYC).", "Together these used 14 vCPU-minutes."]}}